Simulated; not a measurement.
{"title": "Surface group's replacement, on hydroxylated wurtzite ZnO(0001), with 5.6 bridging OH per nm²: HCOOH replaces a surface OH with O₂CH, releasing H₂O", "sort": "surface group's replacement", "process": "Steps of this sort occur in a surface's treatment before or during atomic layer deposition. These molecules and this surface are one of many combinations that were calculated for comparison, and need not be a working process.", "equation": "OH* + HCOOH → O₂CH* + H₂O", "notation": "A star marks what is bound to the surface.", "surface": "hydroxylated wurtzite ZnO(0001), with 5.6 bridging OH per nm²", "molecules": ["HCOOH, formic acid", "H₂O, water"], "series": [{"series": "on several surfaces: HCOOH replaces a surface OH with O₂CH, releasing H₂O", "what_changes": "the surface", "here": "hydroxylated wurtzite ZnO(0001), with 5.6 bridging OH per nm²"}, {"series": "on hydroxylated wurtzite ZnO(0001), with 5.6 bridging OH per nm²: HY replaces a surface OH with Y, releasing H₂O", "what_changes": "the molecule HY", "here": "HCOOH"}], "method": {"slab": "The slab was cut from the bulk crystal, with 4 bilayers, of which the lowest 2 are held. It has one OH for every two top Zn, at places that were sought with the learned potential PET-MAD and ranked in r²SCAN+rVV10. Its back has H on half of the O, which fills its bands. The cell has r²SCAN+rVV10's own lattice constants. The slab is undoped, so the field of the crystal's spontaneous polarisation isn't screened by carriers. For this record DFT relaxed all but the 54 held atoms of the slab's 114 (Zn₄₈H₁₂O₅₄), in a periodic cell of 11.17 by 11.17 Å at 120° (1.08 nm²) that is 27.5 Å high.", "dft": "Plane-wave PAW DFT in our DFT code, with a cutoff of 540 eV (around which the plane waves fade out), the Γ point alone, Gaussian smearing of 0.01 eV and a dipole correction. Each gas is one molecule in a box, at the same cutoff. Structures were converged on r²SCAN+rVV10's own forces, to 0.03 eV/Å unless a doubt says otherwise, by our optimiser, in which a learned potential only chooses the next point. Each energy is then a single point with a search for lower electronic states, magnetic ones included. The values in HSE06-D3(BJ), rev-vdW-DF2, RPBE and ωB97M-V are such single points on r²SCAN+rVV10's structures, and not those methods' own minima or saddles. RPBE has no dispersion term, so can put a state that dispersion binds, as it does a large adsorbed molecule, far too high.", "search": "Paths were searched with the potential PET-MAD (PET-MAD-S 1.6, learned from r²SCAN without spin), with D3(BJ) added. From 6 choices of reacting atoms it relaxed 160 poses with the bonds half made, tried to climb from 32 of them to saddles, and drove the bonds from 20 other starts, and found 17 paths, repeats included. The choices were of these sorts: in place of an OH bonded to three Zn, with the molecule's hydrogen going straight to the OH; in place of an OH bonded to three Zn, with the acid's other oxygen binding. A second learned potential made 147 further searches for saddles and relaxed 200 poses of the adsorbed gas. One of the lowest paths was then tried in DFT. A lower path, or another reaction altogether, may exist. Any barrier between the gas and the path's start wasn't searched for in DFT.", "zero_point_terms": "They are harmonic, from the vibrations of 20 atoms at and around the reacting bonds, with all the others held. Each is for r²SCAN+rVV10's own states, and needn't suit a method whose value is between others."}, "known_errors": ["This sort of step hasn't been checked against measurements. Where 17 of our saddles' energies from the gas were set against experiments, mostly for small molecules on silicon and metals, r²SCAN+rVV10 was off by 0.38 eV on average (70% of their mean size), and too low in 16. On the same structures the error was 0.30 eV (55%) in rev-vdW-DF2, 0.28 eV (51%) in RPBE.", "In 97 random steps of this kind, searched with one potential, a second search with twice the tries found a path more than 0.1 eV lower, or one with no barrier, in 16, where barriers averaged 0.9 eV. Three slower ones hadn't ended, and neither search can find a mechanism that wasn't among its routes.", "On our structures, mostly of non-metals, VASP's single points repeated 133 of r²SCAN+rVV10's barriers to 0.008 eV on average (1% of their mean size), and 159 reaction energies to 0.012 eV (1%). A finer k-mesh moved such values by under 0.01 eV on average (under 1%), and by 0.17 eV at most.", "Energies are electronic ones, extrapolated to no smearing, with no zero-point, thermal or entropy terms and no spin–orbit coupling. They hold for this slab and coverage, and the slab's size wasn't varied for this case."], "doubts": ["Some of these results are doubtful; see the notes after them."], "reacting_bonds": {"site_and_mechanism": "in place of an OH bonded to three Zn, with the acid's other oxygen binding", "bonds_to_form": ["H118–O106", "Zn92–O117"], "bonds_to_break": ["O115–H118"], "bonds_free_to_break_or_stay": ["Zn92–O106", "Zn94–O106", "Zn102–O106"]}, "outcome": "No barrier was found along this path. DFT followed it downhill to the reacted state. It starts 0.18 eV below the reactants apart, with the gas's nearest atom 2.9 Å from one of the surface's. The path's largest rise is from the path's end to the products apart.", "values": [{"quantity": "barrier from the path's start to its end"}, {"quantity": "largest rise"}, {"quantity": "reaction energy"}, {"quantity": "reaction energy to the lowest product found"}, {"quantity": "reaction energy before anything leaves"}, {"quantity": "desorption energy of what leaves"}], "states": {"about": "All of these are r²SCAN+rVV10's, unless a key names another method. An atom's number is its place in the cell, and a bonded neighbour is any atom within about 1.3 times the sum of the covalent radii, which at a saddle can be a mere contact. Energies count from the surface before the step, with any arriving gas far away. Stiff vibrations are the harmonic ones above 1300 cm⁻¹, of the atoms around the reacting bonds alone. A slab's gap and edges are those of the whole thin slab at its k-points, surface states and underside included, so they aren't the material's own. Where a molecule has no bound empty level, its LUMO is a state of its box. The dipole is the whole cell's, and is positive where its positive end is on top.", "in_order": [{"state": "the surface before the step", "is": "a minimum", "lengths_Å": {"Zn92–O106": 2.2, "Zn94–O106": 2.21, "Zn102–O106": 2.09}, "stiff_vibrations_per_cm": [3830, 3831, 3832], "bonded_neighbours_Å": {"Zn92": "O85 1.98, O83 2.05, O80 2.06, O106 2.20, O103 2.20", "Zn94": "O90 1.98, O80 2.05, O82 2.05, O105 2.20, O106 2.21", "Zn102": "O85 1.94, O90 1.94, O84 1.95, O106 2.09", "O106": "H112 0.96, Zn102 2.09, Zn92 2.20, Zn94 2.21"}, "bader_charges_e": {"Zn92": 1.34, "Zn94": 1.34, "Zn102": 1.29, "O106": -1.25}, "gap_eV": {"r²SCAN+rVV10": 1.57, "HSE06-D3(BJ)": 2.86}, "band_edges_from_the_vacuum_eV": {"r²SCAN+rVV10": {"highest_filled": -4.23, "lowest_empty": -2.67}, "HSE06-D3(BJ)": {"highest_filled": -4.99, "lowest_empty": -2.13}}, "dipole_e_Å": 0.35}, {"state": "the arriving gas", "is": "a molecule of CH₂O₂", "lengths_Å": {"O115–H118": 0.97}, "stiff_vibrations_per_cm": [1303, 1405, 1809, 3031, 3708], "bonded_neighbours_Å": {"O115": "H118 0.97, C116 1.34", "O117": "C116 1.20", "H118": "O115 0.97"}, "bader_charges_e": {"O115": -1.15, "O117": -1.21, "H118": 0.59}, "homo_lumo_gap_eV": {"r²SCAN+rVV10": 6.06, "HSE06-D3(BJ)": 7.47}}, {"state": "the path's start", "is": "no minimum, but the point from which DFT's free relaxation began, as the potential's search placed it", "energy_eV": -0.18, "lengths_Å": {"H118–O106": 3.52, "Zn92–O117": 4.86, "O115–H118": 0.97, "Zn92–O106": 2.19, "Zn94–O106": 2.22, "Zn102–O106": 2.11}}, {"state": "the path's end", "is": "a minimum", "energy_eV": -2.17, "lengths_Å": {"H118–O106": 0.97, "Zn92–O117": 2.02, "O115–H118": 2.09, "Zn92–O106": 3.68, "Zn94–O106": 3.77, "Zn102–O106": 2.02}, "bonded_neighbours_Å": {"Zn92": "O85 1.94, O80 1.99, O83 2.00, O117 2.02", "Zn94": "O90 1.99, O82 2.01, O80 2.05, O115 2.12, O105 2.22", "Zn102": "O84 1.94, O90 1.94, O85 1.97, O106 2.02", "O106": "H118 0.97, H112 1.07, Zn102 2.02", "O115": "C116 1.26, Zn94 2.12", "O117": "C116 1.25, Zn92 2.02", "H118": "O106 0.97"}, "bader_charges_e": {"Zn92": 1.32, "Zn94": 1.35, "Zn102": 1.3, "O106": -1.25, "O115": -1.28, "O117": -1.25, "H118": 0.59}, "gap_eV": {"r²SCAN+rVV10": 1.65, "HSE06-D3(BJ)": 2.96}, "dipole_e_Å": -0.12, "other_bonds_since_the_reactants": "Zn94–O115 formed, and Zn92–O103 and Zn95–O103 parted"}, {"state": "the surface after the step", "is": "a minimum", "lengths_Å": {"Zn92–O117": 1.99}, "stiff_vibrations_per_cm": [1373, 1408, 1614, 2930, 3819, 3834], "bonded_neighbours_Å": {"Zn92": "O85 1.93, O80 1.98, O117 1.99, O83 2.00", "Zn94": "O90 2.01, O82 2.02, O80 2.05, O115 2.06, O105 2.28", "Zn102": "O90 1.95, O84 1.97, O85 1.98, O103 2.02", "O115": "C116 1.25, Zn94 2.06", "O117": "C116 1.26, Zn92 1.99"}, "bader_charges_e": {"Zn92": 1.32, "Zn94": 1.35, "Zn102": 1.3, "O115": -1.28, "O117": -1.26}, "gap_eV": {"r²SCAN+rVV10": 1.64, "HSE06-D3(BJ)": 2.95}, "band_edges_from_the_vacuum_eV": {"r²SCAN+rVV10": {"highest_filled": -4.92, "lowest_empty": -3.28}, "HSE06-D3(BJ)": {"highest_filled": -5.73, "lowest_empty": -2.79}}, "dipole_e_Å": -0.05, "other_bonds_since_the_reactants": "Zn94–O115 and Zn102–O103 formed, and Zn92–O103 and Zn95–O103 parted"}, {"state": "the leaving gas", "is": "a molecule of H₂O", "lengths_Å": {"H118–O106": 0.96}, "stiff_vibrations_per_cm": [1642, 3811, 3914], "bonded_neighbours_Å": {"O106": "H112 0.96, H118 0.96", "H118": "O106 0.96"}, "bader_charges_e": {"O106": -1.13, "H118": 0.57}, "homo_lumo_gap_eV": {"r²SCAN+rVV10": 7.22, "HSE06-D3(BJ)": 7.97}}]}, "structures": {"about": "Positions in Å of the reacting groups and the atoms that hold them, with the vacuum along +z. The slab is periodic in its plane, so two bonded atoms may be printed a cell apart. The minima and saddles are r²SCAN+rVV10's.", "the path's start": "O80 1.80 6.42 14.97; O82 1.81 3.19 14.97; O83 1.80 9.64 14.97; O84 -3.78 6.42 14.97; O85 -1.05 8.04 14.60; O90 -1.05 4.82 14.61; Zn92 0.67 8.04 15.58; Zn94 0.68 4.80 15.58; Zn102 -1.86 6.43 15.32; O103 -0.30 9.65 16.70; O105 -0.29 3.21 16.70; O106 -0.29 6.44 16.72; H112 -0.44 6.52 17.67; O115 2.52 6.74 20.10; C116 1.45 7.10 20.81; O117 0.35 7.25 20.37; H118 2.23 6.62 19.18; H119 1.73 7.24 21.86", "the path's end": "O80 1.82 6.32 14.86; O82 1.85 3.11 14.95; O83 1.77 9.74 14.97; O84 -3.87 6.47 14.86; O85 -0.95 8.02 14.77; O90 -0.99 4.90 14.72; Zn92 0.89 7.99 15.40; Zn94 0.79 4.71 15.60; Zn102 -1.99 6.45 15.34; O103 -1.96 9.13 17.34; O105 -0.29 3.10 16.68; O106 -1.93 6.64 17.35; H112 -1.93 7.70 17.45; O115 0.89 5.60 17.52; C116 1.38 6.69 17.93; O117 1.41 7.79 17.33; H118 -1.08 6.30 17.66; H119 1.82 6.68 18.94"}, "notes_on_the_results": {"doubts": ["The old group bridged, but at the path's end O117 has no bond to Zn94 and Zn102. "]}, "run_times": ["search for the step's paths with the learned potential PET-MAD and D3(BJ) (119 atoms): 4,265 s on 16 vCPUs (Intel Xeon).", "first guesses at the step's saddles with the learned potential PET-MAD and D3(BJ) (119 atoms): 383 s on 16 vCPUs (AMD EPYC).", "searches for saddles and their ends with a learned potential, and not DFT, 3 runs (119 atoms): 20 to 116 s each on one shared H100.", "turning groups about their bonds, with no energies: 2 s on 4 vCPUs (AMD EPYC).", "relaxations with a learned potential, and not DFT, 2 runs (116 to 119 atoms): 24 to 75 s each on one shared H100.", "checks of the proposed structures with the learned potential PET-MAD and D3(BJ), 2 runs (119 atoms): 38 to 380 s each on 8 vCPUs (AMD EPYC, Intel Xeon).", "r²SCAN+rVV10 relaxation in our DFT code, with the learned potential PET-MAD choosing the steps, 8 runs (114 to 119 atoms): 33 to 311 s each on 16 vCPUs (AMD EPYC, Intel Xeon).", "r²SCAN+rVV10 single point in our DFT code, with a search for lower electronic states, 10 runs (114 to 119 atoms): 41 to 92 s each on 16 vCPUs (AMD EPYC, AMD EPYC 9755, Intel Xeon).", "r²SCAN+rVV10 relaxation of a molecule in our DFT code, with the learned potential PET-MAD choosing the steps, 2 runs (3 to 5 atoms): 16 to 24 s each on 8 vCPUs (AMD EPYC).", "r²SCAN+rVV10 single point of a molecule in our DFT code, with a search for lower electronic states, 2 runs (3 to 5 atoms): 16 to 19 s each on 8 vCPUs (AMD EPYC).", "r²SCAN+rVV10 search for saddles and their ends in our DFT code, with the learned potential PET-MAD choosing the steps (119 atoms): 340 s on 16 vCPUs (AMD EPYC).", "search for the lowest product with the learned potential PET-MAD and D3(BJ) (119 atoms): 416 s on 16 vCPUs (AMD EPYC).", "rev-vdW-DF2 single point in our DFT code, with a search for lower electronic states, 2 runs (114 to 116 atoms): 48 to 81 s each on 16 vCPUs (AMD EPYC, Intel Xeon).", "RPBE single point in our DFT code, with a search for lower electronic states, 2 runs (114 to 116 atoms): 26 to 33 s each on 16 vCPUs (AMD EPYC).", "HSE06-D3(BJ) single point in our DFT code, with a search for lower electronic states (116 atoms): 240 s on 16 vCPUs (AMD EPYC).", "ωB97M-V single point in our DFT code, with a search for lower electronic states (116 atoms): 2,966 s on 16 vCPUs (Intel Xeon).", "rev-vdW-DF2 single point of a molecule in our DFT code, with a search for lower electronic states, 2 runs (3 to 5 atoms): 10 to 14 s each on 8 vCPUs (AMD EPYC, AMD EPYC 9755).", "RPBE single point of a molecule in our DFT code, with a search for lower electronic states, 2 runs (3 to 5 atoms): 7 s each on 8 vCPUs (AMD EPYC, AMD EPYC 9755).", "HSE06-D3(BJ) single point of a molecule in our DFT code, with a search for lower electronic states, 2 runs (3 to 5 atoms): 11 to 16 s each on 8 vCPUs (AMD EPYC, AMD EPYC 9755).", "ωB97M-V single point of a molecule in our DFT code, with a search for lower electronic states, 2 runs (3 to 5 atoms): 42 to 56 s each on 8 vCPUs (AMD EPYC, AMD EPYC 9755).", "HSE06-D3(BJ) single point in our DFT code, with a search for lower electronic states (114 atoms): 16 s on one H200.", "ωB97M-V single point in our DFT code, with a search for lower electronic states (114 atoms): 21 s on one H200.", "rev-vdW-DF2 single points on 2 structures in our DFT code, with a search for lower electronic states (119 atoms): 83 s on 16 vCPUs (AMD EPYC).", "RPBE single points on 2 structures in our DFT code, with a search for lower electronic states (119 atoms): 160 s on 16 vCPUs (Intel Xeon).", "HSE06-D3(BJ) single points on 2 structures in our DFT code, with a search for lower electronic states (119 atoms): 398 s on 16 vCPUs (AMD EPYC).", "ωB97M-V single points on 2 structures in our DFT code, with a search for lower electronic states (119 atoms): 990 s on 16 vCPUs (AMD EPYC).", "r²SCAN+rVV10 force constants by finite differences in our DFT code, 3 runs (114 to 119 atoms): 913 to 1,546 s each on 16 vCPUs (AMD EPYC, AMD EPYC 9755, Intel Xeon).", "r²SCAN+rVV10 force constants by finite differences in our DFT code, 2 runs (3 to 5 atoms): 47 to 65 s each on 8 vCPUs (AMD EPYC, AMD EPYC 9755)."]}